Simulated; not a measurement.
{"formula": "CaSc5Pd6", "space_group": "Cmmm", "property": "relaxed structure and formation energy", "method": {"name": "r²SCAN", "program": "dft", "known_error": "On alloys and other crystals with few anions or none in our tests, it missed measured formation enthalpies by 0.05 eV per atom and volumes by 1.5% on average. Its competing phases and elements may have used any of our builds. Put on one zero, their energies agreed within 0.13 meV per atom in nine of ten, but about one magnetic run in fifty ended in another state."}, "notes": ["A learned potential took the relaxation's first steps, and DFT finished it. No distortion of lower symmetry was looked for, except any that an order of spins or orbitals brings, so the crystal may be unstable against one.", "The hull is built from a list of measured and predicted phases of these elements, in the same method. Most of those were relaxed by a learned potential and then loosely by DFT, which in a few left the potential's cell as it was.", "In our tests the cohesive energies of 22 transition metals missed by 0.4 eV per atom on average, and a compound carries its elements' errors in proportion.", "The states at the Fermi level are averaged over about 0.1 eV.", "A label such as Sc1 counts that element's sites, in the structure's order.", "The formation energy is relative to fcc Ca, hcp Sc (ferromagnetic in r²SCAN, unlike the real metal; the moments lower that metal by about 40 meV per Sc atom) and fcc Pd (ferromagnetic in r²SCAN, unlike the real metal; the moments lower that metal by about 10 meV per Pd atom).", "Our list of phases has no other structure of this formula, so none was compared."], "structure": {"cell": {"a": 4.684, "b": 14.151, "c": 6.659}, "sites": [["Ca", "2a", 0, 0, 0], ["Sc", "2d", 0, 0, 0.5], ["Sc", "4i", 0, 0.333, 0], ["Sc", "4j", 0, 0.334, 0.5], ["Pd", "4l", 0, 0.5, 0.2709], ["Pd", "8n", 0, 0.1752, 0.2563]], "relaxed_in": "r²SCAN", "before_relaxation": {"source": "a calculated one from the Alexandria database", "space_group": "Cmmm", "cell": {"a": 4.745, "b": 14.306, "c": 6.601}, "sites": [["Ca", "2a", 0, 0, 0], ["Sc", "2d", 0, 0, 0.5], ["Sc", "4i", 0, 0.3332, 0], ["Sc", "4j", 0, 0.3342, 0.5], ["Pd", "4l", 0, 0.5, 0.2685], ["Pd", "8n", 0, 0.1751, 0.2559]]}}, "values": {"formation_energy_eV_per_atom": -0.859, "energy_above_hull_meV_per_atom": 21, "cohesive_energy_eV_per_atom": 4.76, "band_gap_eV": 0.0, "states_at_fermi_level_per_eV_per_atom": 0.57, "unenhanced_sommerfeld_coefficient_mJ_per_K2_per_mol_of_atoms": 1.34, "density_g_per_cm3": 6.8, "volume_Å3_per_atom": 18.39, "magnetic_order": "none", "dimensions_of_bonding": 3, "is_polar": false, "nearest_neighbours_Å": {"Sc–Pd": 2.77, "Ca–Pd": 2.96}, "neighbours": {"Ca": "8 Pd (4 at 2.96 and 4 at 3.01 Å) and 6 Sc at 3.33 Å", "Sc1": "8 Pd (4 at 2.80 and 4 at 2.96 Å), 4 Sc at 3.32 Å and 2 Ca at 3.33 Å", "Sc2": "8 Pd (2 at 2.81, 4 at 2.90 and 2 at 2.97 Å), 4 Sc (2 at 3.32 and 2 at 3.33 Å) and 2 Ca at 3.33 Å", "Sc3": "8 Pd (2 at 2.77, 2 at 2.80 and 4 at 2.85 Å) and 6 Sc (2 at 3.32, 2 at 3.33 and 2 at 3.34 Å)", "Pd1": "6 Sc (4 at 2.80 and 2 at 2.97 Å), 2 Ca at 2.96 Å and 1 Pd at 3.05 Å", "Pd2": "7 Sc at 2.77 to 2.96 Å, 1 Ca at 3.01 Å and 3 Pd (2 at 3.16 and 1 at 3.25 Å)"}, "lowest_mixture_of_other_formulas": [{"formula": "CaSc4Pd5", "space_group": "P4/mmm", "share_of_atoms": 0.833, "formation_energy_eV_per_atom": -0.874, "structure_is_from": "Alexandria"}, {"formula": "ScPd", "space_group": "Pm-3m", "share_of_atoms": 0.167, "formation_energy_eV_per_atom": -0.908, "structure_is_from": "the Materials Project"}], "energy_above_that_mixture_meV_per_atom": 21}, "notes_on_the_results": {"notes": ["The relaxed crystal is itself among the listed phases, one from Alexandria.", "No lower state came from starting with parallel or opposed spins."]}, "run_times": {"relaxation_and_ground_state": ["The learned potential PET-MAD, first guess at the structure, which DFT may not use (12 atoms): 10 s on 4 vCPUs (AMD EPYC).", "r²SCAN single point, 10 runs (12 atoms): from 10 s (144 k-points, light settings) to 34 s (144 k-points, spin-polarised, light settings) on 4 vCPUs (AMD EPYC), summing to 3.9 min.", "r²SCAN single point, 2 runs: 12 s (12 atoms, 432 k-points) and 20 s (24 atoms, 72 k-points, spin-polarised, light settings) on 16 vCPUs (AMD EPYC).", "r²SCAN relaxation, 2 runs (12 atoms): 14 s (162 k-points, 6 steps) and 17 s (432 k-points, 5 steps) on 16 vCPUs (AMD EPYC).", "r²SCAN single point with band energies (12 atoms, 192 k-points, bands at 188 k-points): 13 s on 16 vCPUs (AMD EPYC).", "Together these used 36 vCPU-minutes."]}}